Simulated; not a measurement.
{"formula": "Ge(SeO3)2", "space_group": "Pa-3", "property": "effective masses", "method": {"name": "r²SCAN without spin–orbit coupling or phonons, as the bare bands' conductivity masses, averaged over each edge's carriers at 300 K", "program": "The DFT code and BoltzTraP2 26.3.1", "known_error": "We have no test on bands as narrow as its holes', whose masses depend strongly on the functional, and whose real carriers often hop as small polarons, while in our tests the electrons' masses of 12 semiconductors were 8% off HSE06's."}, "notes": ["The distance to the next band is the least at one k-point, among the states within 0.1 eV of the edge.", "Coordinates of k are in the reciprocal axes of the conventional cell.", "The remaining notes are on the crystal's structure and ground state.", "The gap in r²SCAN is typically 20 to 30% too narrow, by our tests."], "caution": "The crystal's structure or ground state is in some doubt; see the notes after the results.", "values": {"electron_mass_mₑ": 0.44, "electron_density_of_states_mass_mₑ": 0.44, "effective_density_of_conduction_states_at_300_K_per_cm3": 7.2e+18, "conduction_bottom_at": "Γ", "distance_to_the_next_conduction_band_eV": 1.14, "hole_mass_mₑ": 11, "hole_density_of_states_mass_mₑ": 25, "effective_density_of_valence_states_at_300_K_per_cm3": 3.2e+21, "valence_top_at": "near k = (0.31, 0.31, 0.31)", "distance_to_the_next_valence_band_eV": 0.0}, "structure": {"cell": {"a": 7.799}, "sites": [["Ge", "4a", 0, 0, 0], ["Se", "8c", 0.3297, 0.3297, 0.3297], ["O", "24d", 0.0279, 0.7384, 0.4699]], "relaxed_in": "r²SCAN", "starting_structure": "a calculated one from the Materials Project"}, "ground_state": {"method": "r²SCAN", "program": "dft", "energy_above_hull_meV_per_atom": 5, "magnetic_order": "none"}, "notes_on_the_results": {"notes": ["The remaining notes are on the crystal's structure and ground state.", "The crystal lies 5 meV per atom above another structure of this formula, one from the Materials Project in space group P2_1/c."]}, "run_times": {"this_property": ["r²SCAN single point with band energies, 6 runs (36 atoms, 3×3×3 k-mesh): from 8 s (bands at 12 k-points) to 57 s (bands at 320 k-points) on 16 vCPUs (AMD EPYC), summing to 3.4 min.", "r²SCAN single point with band energies (36 atoms, 3×3×3 k-mesh, bands at 1 k-point): 10 s on 4 vCPUs (AMD EPYC).", "BoltzTraP2, band interpolation and Boltzmann transport (36 atoms, 11 bands, 370 irreducible k-points): 6 s on 4 vCPUs (AMD EPYC).", "Together these used 55 vCPU-minutes."]}}